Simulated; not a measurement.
{"formula": "NiO2", "space_group": "P-3m1", "property": "relaxed structure and formation energy", "method": {"name": "r²SCAN+U+rVV10 (U = 2.4 eV on Ni)", "program": "dft", "known_error": "On oxides and halides with a U in our tests, it missed measured formation enthalpies by 0.03 eV per atom and volumes by 2% on average. Its competing phases and elements may have used one too. Put on one zero, their energies agreed within 0.13 meV per atom in nine of ten, but about one magnetic run in fifty ended in another state."}, "notes": ["A learned potential took the relaxation's first steps, and DFT finished it. No distortion of lower symmetry was looked for, except any that an order of spins or orbitals brings, so the crystal may be unstable against one.", "The hull is built from a list of measured and predicted phases of these elements, in the same method. Most of those were relaxed by a learned potential and then loosely by DFT, which in a few left the potential's cell as it was.", "The energies of the metals with a U, and of O₂, F₂ and Cl₂, each have a shift that is fitted to measured formation enthalpies.", "The formation energy is relative to Ni's fitted energy and O₂'s fitted energy.", "In a compound of low-spin Fe, Co or Ni without moments, the gap in r²SCAN+U+rVV10 can be too wide as well as too narrow."], "caution": "Some of these results are doubtful; see the notes after them.", "values": {"formation_energy_eV_per_atom": -0.669, "energy_above_hull_meV_per_atom": 156, "band_gap_eV": 1.49, "gap_is_direct": false, "least_direct_gap_eV": 1.67, "density_g_per_cm3": 5.21, "volume_Å3_per_atom": 9.63, "magnetic_order": "none", "dimensions_of_bonding": 2, "is_polar": false, "nearest_neighbours_Å": {"Ni–O": 1.86}, "neighbours": {"Ni": "6 O at 1.86 Å [NiO₆ octahedron, angles 84 to 96°]", "O": "3 Ni at 1.86 Å"}, "shortest_distances_of_other_pairs_Å": {"Ni–Ni": 2.77}, "lowest_mixture_of_other_formulas": [{"formula": "Ni7O8", "space_group": "Fm-3m", "share_of_atoms": 0.714, "formation_energy_eV_per_atom": -1.155, "structure_is_from": "our own calculations"}, {"formula": "O2", "share_of_atoms": 0.286}], "energy_above_that_mixture_meV_per_atom": 156}, "structure": {"cell": {"a": 2.77, "c": 4.35}, "sites": [["Ni", "1a", 0, 0, 0], ["O", "2d", "1/3", "2/3", 0.2171]], "relaxed_in": "r²SCAN+U+rVV10 (U = 2.4 eV on Ni)", "before_relaxation": {"source": "a calculated one from the Materials Project", "space_group": "P-3m1", "cell": {"a": 2.799, "c": 4.618}, "sites": [["Ni", "1a", 0, 0, 0], ["O", "2d", "1/3", "2/3", 0.206]]}}, "notes_on_the_results": {"notes": ["Through its 6 O, Ni shares edges with 6 Ni.", "The strongest bonds, judged by their lengths, form layers, and the shortest contact between those is O–O at 2.94 Å.", "Another structure of this formula, one from the Materials Project in space group R-3m, lies 1 meV per atom below the crystal, which counts as a tie, and has nearly the same volume.", "No moments survive from a start with parallel spins.", "Occupations of the d shells' natural orbitals, out of 1 for each spin, with U = 2.4 eV on Ni: Ni, 0.99 × 3, 0.54 × 2 in both spins.", "The band gap is indirect, from a point near k = (0.04, 0.16, 0.1) to a point near k = (0, 0.29, 0.32). The least direct gap lies at a point near k = (0, 0.26, 0.26). Here k is in the reciprocal axes of the conventional cell."]}, "run_times": {"relaxation_and_ground_state": ["r²SCAN+U+rVV10 single point, 2 runs (3 atoms, 320 k-points, spin-polarised): 4 to 7 s each on 4 vCPUs.", "r²SCAN+U+rVV10 relaxation, 3 runs (3 atoms): from 4 s (384 k-points, 2 steps) to 6 s (320 k-points, 9 steps) on 4 vCPUs, summing to 14 s.", "r²SCAN+U+rVV10 single point with band energies, 3 runs (3 atoms, 1,521 k-points): from 3 s (bands at 37 k-points) to 4 s (bands at 256 k-points) on 4 vCPUs (AMD EPYC), summing to 10 s.", "Together these used 2.3 vCPU-minutes."]}}